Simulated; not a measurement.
{"formula": "Hg2ReBr8", "space_group": "C2/m", "property": "band gap", "method": {"name": "HSE06, without phonons or spin–orbit coupling", "program": "dft", "known_error": "In our one test on a magnet of a 4d or 5d metal HSE06's gap was about 2 eV wider than the measured one, and in 44 magnetic insulators of 3d metals it missed by 0.7 eV on average."}, "notes": ["Whether the gap is direct is judged in the zone of the magnetic cell, which is twice as large as the crystal's primitive cell and folds its bands.", "Spin–orbit coupling, which is left out, may change this gap.", "The remaining notes are on the crystal's structure and ground state.", "The magnetic orders were compared without spin–orbit coupling, which is strong on Re, and can change which is lowest.", "r²SCAN+rVV10 can choose the wrong magnetic order, or give one to a crystal that really has none."], "structure": {"cell": {"a": 12.348, "b": 8.117, "c": 6.693, "beta": 89.55}, "sites": [["Hg", "4h", 0, 0.2815, 0.5], ["Re", "2a", 0, 0, 0], ["Br", "4i", 0.1212, 0, 0.6966], ["Br", "4i", 0.359, 0, 0.3457], ["Br", "8j", 0.1177, 0.2192, 0.1503]], "relaxed_in": "r²SCAN+rVV10", "starting_structure": "a calculated one from the Alexandria database"}, "values": {"band_gap_eV": 2.19, "gap_type": "indirect", "least_direct_gap_eV": 2.24, "band_gap_with_spin_orbit_eV": null}, "ground_state": {"method": "r²SCAN+rVV10", "program": "dft", "energy_above_hull_meV_per_atom": 16, "band_gap_eV": 1.29, "band_gap_with_spin_orbit_eV": 1.16, "magnetic_order": "antiferromagnetic"}, "notes_on_the_results": {"notes": ["HSE06 with spin–orbit coupling isn't set up here for magnets. The change that the coupling makes in r²SCAN+rVV10 would leave a gap of 2.07 eV, but what it does to this partly filled shell there needn't hold in HSE06."]}, "run_times": {"this_property": ["HSE06 single point with band energies (22 atoms, 12 k-points, bands at 8 k-points, spin-polarised): 3.3 min on 32 vCPUs (Intel Xeon).", "PBEsol+U single point (22 atoms, 8 k-points, spin-polarised): 19 s on 4 vCPUs (Intel Xeon).", "PBEsol+U single point (22 atoms, 8 k-points, spin-polarised): 26 s on 16 vCPUs (Intel Xeon).", "HSE06 single point with band energies, 2 runs (22 atoms, 12 k-points, bands at 8 k-points, spin-polarised): 11 to 15 min each on 32 vCPUs (Intel Xeon).", "PBEsol+U search for the lowest filling of the orbitals (22 atoms, 8 k-points, spin-polarised, light settings): 16 s on 4 vCPUs (Intel Xeon).", "Together these used 16 vCPU-hours."]}}